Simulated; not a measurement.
{"formula": "Rh4Sb", "space_group": "I4/m", "property": "Bader charges", "method": {"name": "r²SCAN, with Bader's analysis of the density", "program": "our DFT code", "known_error": "In our tests on over 100 crystals, our DFT code's and VASP's mean charges of an element differed by 0.01 e in the median, and by about 0.3 e at most, in perchlorates, where our DFT code's match a calculation with all the electrons."}, "notes": ["A Bader charge is not an oxidation state: in a salt it's usually smaller, and in an alloy it also counts how the atoms share the space.", "Our own script averages the atoms' charges, and gives any maximum of the density on a bond between two like atoms of a non-metal or metalloid to those atoms.", "Electrons between the atoms, as in an electride, count as an atom's unless the density has a maximum there.", "The values leave out spin–orbit coupling."], "structure": {"cell": {"a": 6.108, "c": 3.978}, "sites": [["Rh", "8h", 0.1938, 0.3955, 0], ["Sb", "2a", 0, 0, 0]], "relaxed_in": "r²SCAN", "starting_structure": "a calculated one from the Alexandria database"}, "values": {"mean_charges_e": {"Rh": -0.17, "Sb": 0.67}, "mean_basin_volumes_Å3": {"Rh": 14.7, "Sb": 15.4}}, "ground_state": {"method": "r²SCAN", "program": "our DFT code", "energy_above_hull_meV_per_atom": 60, "magnetic_order": "none"}, "run_times": {"this_property": ["Our DFT code, r²SCAN single point with Bader charges (5 atoms, 1,215 k-points): 17 s on 4 vCPUs (AMD EPYC)."]}}